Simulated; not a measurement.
{"formula": "BaRuO4F", "space_group": "P-1", "property": "effective masses", "method": {"name": "r²SCAN without spin–orbit coupling or phonons, as the bare bands' conductivity masses, averaged over each edge's carriers at 300 K", "program": "The DFT code and BoltzTraP2 26.3.1"}, "notes": ["A carrier's mass is the harmonic mean over directions.", "The distance to the next band is the least at one k-point, among the states within 0.1 eV of the edge.", "The moments are held in their order, which a real crystal may have lost at 300 K. Another order, even of nearly the same energy, can halve or double a heavy mass.", "Values are capped at 50 mₑ. A heavier mass is only rough, and the interpolation's noise can make it far too light.", "The remaining notes are on the crystal's structure and ground state.", "r²SCAN can choose the wrong magnetic order, or give one to a crystal that really has none."], "caution": "Some of these results are doubtful; see the notes after them.", "values": {"electron_mass_mₑ": 6.7, "electron_masses_by_direction_mₑ": {"at 4° from a": 4.7, "at 7° from b": 8.4, "at 7° from the normal to the ab plane": 8.8}, "electron_density_of_states_mass_mₑ": 5.3, "effective_density_of_conduction_states_at_300_K_per_cm3": 3.1e+20, "distance_to_the_next_conduction_band_of_its_spin_eV": 0.0, "hole_mass_mₑ": 21, "hole_masses_by_direction_mₑ": {"at 2° from b": 13, "at 10° from a": 19, "at 10° from the normal to the ab plane": "over 50"}, "hole_density_of_states_mass_mₑ": 17, "effective_density_of_valence_states_at_300_K_per_cm3": 1.7e+21, "distance_to_the_next_valence_band_of_its_spin_eV": 0.0}, "structure": {"cell": {"a": 4.772, "b": 7.15, "c": 7.769, "alpha": 67.46, "beta": 72.46, "gamma": 89.09}, "sites": [["Ba", "2i", 0.1389, 0.3552, 0.2463], ["Ru", "2i", 0.3764, 0.1463, 0.7382], ["O", "2i", 0.11, 0.9438, 0.8411], ["O", "2i", 0.2245, 0.3512, 0.6008], ["O", "2i", 0.3172, 0.9181, 0.4093], ["O", "2i", 0.497, 0.7783, 0.1118], ["F", "2i", 0.3027, 0.5777, 0.8748]], "relaxed_in": "r²SCAN", "starting_structure": "a calculated one from the Alexandria database"}, "ground_state": {"method": "r²SCAN", "program": "dft", "energy_above_hull_meV_per_atom": 71, "magnetic_order": "antiferromagnetic"}, "notes_on_the_results": {"notes": ["Holes: 12.6 mₑ at 2° from b, 18.6 at 10° from a and 87 at 10° from the normal to the ab plane, with a harmonic mean of 20.7. Their density-of-states mass, with all bands and valleys, is 16.6 mₑ. At the edge's own wavevector, the next band of its spin lies 0.03 eV lower. Among the states within 0.1 eV of the edge, that vertical distance falls to zero.", "The gap of these bands, 0.43 eV, is well under HSE06's, 1.79, so their edges may be other states than the real ones, or have other shapes.", "The magnetic cell is twice as large as the crystal's primitive cell. That folds the bands, so the next band can be the same one, brought from another wavevector.", "The remaining notes are on the crystal's structure and ground state.", "The crystal's relaxation began in space group C2/m with 14 atoms in the primitive cell, and didn't keep that symmetry.", "Without a U, the gap in r²SCAN of a compound with moments on an open d shell can be several times too narrow.", "The ground state leaves out spin–orbit coupling, which is strong on Ru, and can change or remove the moments, and with them the order and any gap."], "on_the_method": {"known_error": "We have no test on magnets or on bands as narrow as its electrons' and holes', whose masses depend strongly on the functional, and whose real carriers often hop as small polarons."}}, "run_times": {"this_property": ["r²SCAN single point with band energies, 5 runs (28 atoms, 120 k-points, spin-polarised): from 96 s (bands at 320 k-points) to 3.2 min (bands at 297 k-points) on 16 vCPUs (Intel Xeon), summing to 11 min.", "BoltzTraP2, band interpolation and Boltzmann transport (28 atoms, 12 bands, 333 irreducible k-points): 17 s on 4 vCPUs (AMD EPYC).", "Together these used 3.0 vCPU-hours."]}}